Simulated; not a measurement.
{"formula": "Ba6IrAu", "space_group": "C2/m", "property": "electric field gradients and quadrupole couplings", "method": {"name": "r²SCAN+rVV10", "program": "our DFT code", "known_error": "In our tests on 74 crystals, 83 quadrupole couplings of various elements lay typically 10% from the measured ones, and within 25% four times in five, though small ones can be far off."}, "notes": ["The gradients are for atoms at rest. Vzz is the tensor's principal value of largest size. A coupling is the size of eQVzz/h, for the isotope's tabulated quadrupole moment Q (Stone, IAEA, INDC(NDS)-0833, 2021). A site's number counts its element's sites in the structure's order. The gradients are calculated with harder PAW data than usual, which can change the gradients at elements other than Au by about a tenth.", "Spin–orbit coupling is left out, which can move the gradients at and beside Ir and Au. In our tests it moved some heavy elements' by next to nothing, and Bi's in Bi₂Se₃ by over half.", "The gradient at Ir is less sure than the known error says. In our repeats of gradients over 0.3 × 10²¹ V/m² that passed our other checks, our DFT code's and VASP's sizes differed by over a quarter at 17 of 48 sites of Ni and 12 of 44 of Ir, against 4% of all others."], "caution": "Some of these results are doubtful; see the notes after them.", "values": {"sites": {"Ba1": {"Vzz_1e21_V_per_m2": -8.37, "asymmetry": 0.02, "isotope": "137Ba", "quadrupole_coupling_size_MHz": 47.8, "highest_NQR_line_MHz": 23.9}, "Ba2": {"Vzz_1e21_V_per_m2": 4.24, "asymmetry": 0.63, "isotope": "137Ba", "quadrupole_coupling_size_MHz": 24.2, "highest_NQR_line_MHz": 12.9}}}, "structure": {"cell": {"a": 7.841, "b": 13.635, "c": 7.816, "beta": 107.4}, "sites": [["Ba", "4i", 0.2476, 0, 0.7671], ["Ba", "8j", 0.2288, 0.1553, 0.2414], ["Ir", "2a", 0, 0, 0], ["Au", "2d", 0, 0.5, 0.5]], "relaxed_in": "r²SCAN+rVV10", "starting_structure": "a calculated one from the Alexandria database"}, "ground_state": {"method": "r²SCAN+rVV10", "program": "our DFT code", "energy_above_hull_meV_per_atom": 8, "magnetic_order": "none"}, "notes_on_the_results": {"notes": ["By Löwdin's projections, Au's d orbitals hold 9.69 electrons, and dxy + dx²−y² − (dxz + dyz)/2 − dz² is +0.01, with z along the axis of Vzz. These counts move charge from anions to cations, so they compare only between sites with like neighbours, and to about 0.03 electron. A positive imbalance makes Vzz more positive, but uneven p orbitals, which aren't counted, often outweigh it.", "At Ba1, Ba2 and Ir, a coarser mesh of k-points may change the gradient by up to a quarter, or by 0.04 × 10²¹ V/m² where it is small."]}, "run_times": {"this_property": ["Our DFT code, r²SCAN+rVV10 single point with electric field gradients, 2 runs (8 atoms, 800 eV cutoff): 87 s (8×8×8 k-mesh) and 2.4 min (972 k-points) on 16 vCPUs (AMD EPYC).", "Our DFT code, r²SCAN+rVV10 single point (8 atoms, 240 k-points): 22 s on 16 vCPUs (AMD EPYC).", "Together these used 67 vCPU-minutes."]}}